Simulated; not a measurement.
{"formula": "Ag2SO4", "space_group": "Fd-3m", "property": "effective masses", "method": {"name": "r²SCAN without spin–orbit coupling or phonons, as the bare bands' conductivity masses, averaged over each edge's carriers at 300 K", "program": "The DFT code and BoltzTraP2 26.3.1"}, "notes": ["The distance to the next band is the least at one k-point, among the states within 0.1 eV of the edge.", "Spin–orbit coupling splits a degenerate valence top, and in our tests on nine cubic crystals made the holes' density-of-states mass 1.8 times lighter.", "The remaining notes are on the crystal's structure and ground state.", "r²SCAN puts Cu's and Ag's filled d levels too high, so such a compound's gap is typically 0.8 to 1.5 eV too narrow, and can close."], "caution": "Some of these results are doubtful; see the notes after them.", "values": {"electron_mass_mₑ": 0.47, "electron_density_of_states_mass_mₑ": 0.46, "effective_density_of_conduction_states_at_300_K_per_cm3": 7.9e+18, "conduction_bottom_at": "Γ", "distance_to_the_next_conduction_band_eV": 1.86, "hole_mass_mₑ": 2.1, "hole_density_of_states_mass_mₑ": 4.2, "effective_density_of_valence_states_at_300_K_per_cm3": 2.1e+20, "valence_top_at": "Γ", "distance_to_the_next_valence_band_eV": 0.0}, "structure": {"origin_choice": 2, "cell": {"a": 8.874}, "sites": [["Ag", "16c", 0, 0, 0], ["S", "8b", 0.375, 0.375, 0.375], ["O", "32e", 0.2783, 0.2783, 0.2783]], "relaxed_in": "r²SCAN", "starting_structure": "a calculated one from the Open Quantum Materials Database"}, "ground_state": {"method": "r²SCAN", "program": "dft", "energy_above_hull_meV_per_atom": 43, "magnetic_order": "none"}, "notes_on_the_results": {"notes": ["Three bands meet at the valence top, to within 5 meV.", "The gap of these bands, 1.57 eV, is well under HSE06's with spin–orbit coupling, 2.76, so their edges may be other states than the real ones, or have other shapes.", "The remaining notes are on the crystal's structure and ground state.", "The crystal lies 43 meV per atom above another structure of this formula, one from the Materials Project in space group Fddd."], "on_the_method": {"known_error": "These bands' gap is far from HSE06's, which our tests don't cover, and a light band's mass can then be off by a factor of two or more."}}, "run_times": {"this_property": ["r²SCAN single point with band energies, 3 runs (14 atoms, 4×4×4 k-mesh): from 7 s (bands at 27 k-points) to 14 s (bands at 68 k-points) on 4 vCPUs (AMD EPYC), summing to 29 s.", "r²SCAN single point with band energies, 2 runs (14 atoms, 4×4×4 k-mesh, bands at 320 k-points): 8 to 9 s each on 16 vCPUs (AMD EPYC).", "BoltzTraP2, band interpolation and Boltzmann transport (14 atoms, 4 bands, 95 irreducible k-points): 5 s on 4 vCPUs (Intel Xeon).", "Together these used 6.8 vCPU-minutes."]}}